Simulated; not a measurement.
{"formula": "LaNiIn", "space_group": "P-62m", "property": "plasma frequency and Fermi velocity", "method": {"name": "r²SCAN", "program": "The DFT code and BoltzTraP2 26.3.1", "known_error": "In our tests on 28 metals, its plasma frequencies missed the measured ones by 13% in the median and were mostly too high, most of all in the magnets Fe and FeSn, at 1.7 and 2.6 times the measured."}, "notes": ["BoltzTraP2 interpolated the bands from 228 irreducible k-points. The sums over the Fermi surface are at 300 K, without spin–orbit coupling. The plasma frequency is Drude's, unscreened. All electrons are taken to have one mean free path λ, which isn't calculated. Correlations that make electrons heavier are left out.", "The remaining notes are on the crystal's structure and ground state.", "A real form can lie above another if it is made at high pressure or temperature. DFT can also misrank two forms, as r²SCAN puts rutile above anatase, and hcp Co above bcc."], "caution": "The crystal's structure or ground state is in some doubt; see the notes after the results.", "structure": {"cell": {"a": 7.587, "c": 4.035}, "sites": [["La", "3f", 0.4177, 0, 0], ["Ni", "1a", 0, 0, 0], ["Ni", "2d", "1/3", "2/3", 0.5], ["In", "3g", 0.7595, 0, 0.5]], "relaxed_in": "r²SCAN", "starting_structure": "a calculated one from the Materials Project"}, "values": {"plasma_frequency_eV": 3.17, "rms_fermi_velocity_1e5_m_per_s": 2.93, "resistivity_times_mean_free_path_1e-16_ohm_m2": 16.7, "lowest_plasma_frequency_eV": 2.71, "highest_plasma_frequency_eV": 3.93, "resistivity_times_mean_free_path_along_best_axis_1e-16_ohm_m2": 10.8, "resistivity_times_mean_free_path_along_worst_axis_1e-16_ohm_m2": 22.9}, "ground_state": {"method": "r²SCAN", "program": "dft", "energy_above_hull_meV_per_atom": 41, "magnetic_order": "none"}, "notes_on_the_results": {"notes": ["The plasma frequency is 2.71 eV in the ab plane and 3.93 along c, with a root mean square of 3.17.", "The resistivity times λ is 22.9 × 10⁻¹⁶ Ω m² in the ab plane and 10.8 along c, with a harmonic mean of 16.7.", "The remaining notes are on the crystal's structure and ground state.", "The crystal lies 41 meV per atom above another structure of this formula, one from OQMD in space group C2/m."]}, "run_times": {"this_property": ["r²SCAN single point with band energies (9 atoms, 270 k-points, bands at 49 k-points): 31 s on 4 vCPUs (AMD EPYC).", "r²SCAN single point with band energies, 4 runs (9 atoms, 270 k-points): from 16 s (bands at 108 k-points) to 49 s (bands at 320 k-points) on 16 vCPUs (AMD EPYC), summing to 2.4 min.", "BoltzTraP2, band interpolation and Boltzmann transport, 3 runs (9 atoms, 6 bands): from 2 s (49 irreducible k-points) to 3 s (108 irreducible k-points) on 4 vCPUs (AMD EPYC), summing to 7 s.", "Together these used 41 vCPU-minutes."]}}